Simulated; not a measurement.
{"formula": "C4H7ClN2Na2O4S", "space_group": "Imma", "property": "large polarons", "method": {"name": "r²SCAN+rVV10, by Fröhlich's model and Feynman's solution of it, from the band masses, the Born charges and the vibrations at Γ, with the response to a field in r²SCAN", "program": "dft", "known_error": "In our tests on six simple semiconductors and halides, the electrons' coupling lay within 20% of the value that follows from measurements in five (listed by Devreese, arXiv:cond-mat/0004497) and was half of it in CuCl (whose measured phonon we took from memory), and holes, edges of d or f bands and compounds of Pb, Bi or Po weren't tested."}, "notes": ["Masses are in electron masses, at the polar phonons' energy from each band edge, and α is the Fröhlich coupling. The model leaves out short-range forces, which can trap a carrier whatever its α.", "Here k is in the reciprocal vectors of the cell that is given.", "The remaining notes are on the crystal's structure and ground state.", "The gap in r²SCAN+rVV10 is typically 20 to 30% too narrow, by our tests."], "caution": "Some of these results are doubtful; see the notes after them.", "structure": {"cell": {"a": 6.419, "b": 16.696, "c": 8.745}, "sites": [["Na", "8g", 0.25, 0.0061, 0.25], ["C", "4e", 0, 0.25, 0.0371], ["C", "4e", 0, 0.25, 0.3585], ["C", "8h", 0, 0.1773, 0.279], ["O", "8h", 0, 0.0812, 0.6475], ["O", "8h", 0, 0.1078, 0.3363], ["N", "8h", 0, 0.1816, 0.1198], ["H", "4e", 0, 0.25, 0.4821], ["H", "8h", 0, 0.0964, 0.539], ["H", "8h", 0, 0.1307, 0.7064], ["H", "8h", 0, 0.1284, 0.0616], ["S", "4e", 0, 0.25, 0.8459], ["Cl", "4a", 0, 0, 0]], "relaxed_in": "r²SCAN+rVV10", "starting_structure": "a measured one from the Crystallography Open Database"}, "values": {"electron_frohlich_coupling": null, "electron_polaron_binding_meV": null, "electron_polaron_mass_m_e": null, "hole_frohlich_coupling": null, "hole_polaron_binding_meV": null, "hole_polaron_mass_m_e": null, "mean_longitudinal_polar_phonon_meV": null}, "ground_state": {"method": "r²SCAN+rVV10", "program": "dft", "energy_above_hull_meV_per_atom": 73, "magnetic_order": "none"}, "notes_on_the_results": {"notes": ["A polar vibration is so soft that the coupling depends on small errors in the forces. The lowest polar one lies at 21 cm⁻¹, and its kinetic energy is 77% S. Adding (2.5 meV)² to the square of each vibration's energy changes the coupling by more than our limit of 8%.", "ε∞ is 2.77 and ε₀ is 4.93, and 1/ε∞ − 1/ε₀, as a mean over directions, is 0.161. The longitudinal polar modes that screen most lie between 13 and 202 meV. One mean stands for them only roughly. Of all this, only ε∞ counts as a value.", "Electrons, at the zone-boundary point k = (0, 1, 0): the conductivity mass is 2.3, and α uses ⟨√m⟩² = 3.2. Summed over the polar modes, α is 6.55, and with a mean phonon of 39 meV the length √(ħ/2mω) is 5.5 Å. The polaron is bound by 289 meV, and its mass is 180. With the band's anisotropy, the coupling is taken to add to the polaron's mass as α = 9.41 would in a round band. By direction and band, the masses run from about 0.99 to 47 or more, so one mass stands for them only roughly. The polaron's binding and mass are unsure, since so strongly coupled a carrier may well trap itself and hop, which a large polaron's model doesn't describe. None of these numbers for the electrons counts as a value, since they rest on that soft vibration.", "Holes, at the zone-boundary point k = (0, 1, 0): the conductivity mass is 3.1, and α uses ⟨√m⟩² = 4.7. Summed over the polar modes, α is 7.25, and with a mean phonon of 41 meV the length √(ħ/2mω) is 4.5 Å. The polaron is bound by 351 meV, and its mass is 1100. With the band's anisotropy, the coupling is taken to add to the polaron's mass as α = 12.60 would in a round band. By direction and band, the masses run from about 1.2 to 69 or more, so one mass stands for them only roughly. The polaron's binding and mass are unsure, since so strongly coupled a carrier may well trap itself and hop, which a large polaron's model doesn't describe. None of these numbers for the holes counts as a value, since they rest on that soft vibration.", "The lowest vibration at Γ, at 21 cm⁻¹, is too near zero to tell whether the crystal would distort."]}, "run_times": {"this_property": ["r²SCAN+rVV10 finite-difference Γ-point phonons with their ground state (42 atoms, 24 k-points): 5.6 min on 16 vCPUs (Intel Xeon).", "r²SCAN DFPT permittivity and Born charges with their ground state (42 atoms, 24 k-points, further k-points of its own for the field's response): 20 s on 16 vCPUs (AMD EPYC).", "r²SCAN+rVV10 single point with band energies (42 atoms, 24 k-points, bands at 56 k-points): 7 s on 16 vCPUs (AMD EPYC).", "Together these used 97 vCPU-minutes."]}}